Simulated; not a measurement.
{"material": "Pm-3m SrTiO₃(110), distorted by relaxation, on monolayer MoS₂", "what": "A dielectric film's permittivity, and the inverse capacitance of its ideal interface, calculated in r²SCAN+rVV10", "check_against_measurements": "The interface capacitance from this method failed its check against measurements, so it is only an ideal, abrupt interface's and shouldn't be taken for a real device's. On six measured capacitors it did worse than guessing, being about 60 m²/F too low for two of amorphous Al₂O₃, for which sapphire stood in, and from 7 too low to 9 too high for the others. The permittivities were far better than guessing, but also missed the bars that were set beforehand: the static one through a few crystals with soft modes, and the electronic one narrowly.", "cell": {"method": "Both lattices are from r²SCAN+rVV10 in VASP, and the channel is strained to fit the film. This is the pair's smallest fit, whose faces needn't be those that would grow. The learned potential PET-MAD, with D3's dispersion, relaxed 32 placings and chose the endings and how the two lie, on a thicker channel that was then cut to one layer. r²SCAN+rVV10 in our DFT code then relaxed the stack to 0.01 eV/Å, within any symmetry that it nearly had, and with the channel's furthest plane of atoms held where that potential left it. The DFT runs have no spin. It wasn't searched for unstable modes, and nothing tests whether the two would react.", "film": {"bulk_lattice_lengths_A": [3.902, 3.902, 3.902], "atoms": 160, "thickness_between_outer_atoms_A": 21.3, "plane_at_the_interface_before_relaxing": "4 O"}, "channel": {"bulk_lattice_lengths_A": [3.175, 3.175, 12.402], "atoms": 30, "thickness_between_outer_atoms_A": 3.2, "plane_at_the_interface_before_relaxing": "10 S", "strain_in_the_plane": "+0.4% and −1.7%"}, "shortest_distance_across": "2.95 Å, from the channel's S to the film's O"}, "warnings": ["The film meets the channel with a bare cut of its crystal, whose atoms lack neighbours. A real, passivated face may lie further off, and each Å of vacuum adds 11.3 m²/F.", "Some of these results are doubtful; see the notes after them."], "definitions": "The permittivity is along the film's normal. For a film of thickness t, 1/C per area is t/(ε ε₀) plus this one interface's inverse capacitance, and a capacitor's other interface adds its own. t counts from where the film would begin if all its atoms had the density of its middle, and each Å by which that plane is moved into the film adds 11.29/ε m²/F. A negative value only means that the film acts thinner than t. The added oxide thickness is the same quantity in Å of SiO₂. The channel's quantum capacitance is left out, and is a further term in series, which can be far larger. Here t counts from 2.18 Å above the channel's highest atom. Our DFT code's own output counts t from the input's dielectric_boundary, midway between the two sides, so it prints another value.", "with_relaxed_ions": {"method": "r²SCAN+rVV10, on 6×3 k-points with 0.026 eV of Fermi–Dirac smearing. A charged sheet over the film draws in 3×10¹² electrons per cm², and the values come from a straight line through the potential's change in the film. The ions relax in its field, at 0 K, with the film free along its normal and in shear but clamped in its plane. Constant forces cancel those that the first relaxation left.", "program": "Our DFT code (PAW, 500 eV)", "known_error": "The permittivity was a median of 4% from measurements at room temperature, on 39 crystals, but four of the five measured above 30 came out 18 to 110% too high. The inverse capacitance failed its check, and in trials on about 40 stacks a thicker film, a tighter relaxation or an electrode's finer k-mesh moved it by up to 0.8 m²/F, but for one that then fell into another structure.", "warnings": ["Some of these results are doubtful; see the notes after them."], "why_null": "The film is too thin or uneven for one permittivity, which varies by 30% in its middle. The bulk crystal is unstable at 0 K in this functional, so the static permittivity depends on how the film has distorted.", "errors_from_the_lines_bend_and_any_leak_alone": {"permittivity": 50.0, "inverse_capacitance_m2_per_F": 0.2}, "static_permittivity": null, "inverse_interface_capacitance_m2_per_F": 8.9, "added_oxide_thickness_A": 3.1, "notes_on_the_results": {"warnings": ["The gate stack's results may be inaccurate because the permittivity varies by 29.6% near the middle of the film. Use a thicker film of one material.", "So high a permittivity rests on a soft mode, and is very sensitive to the lattice and the temperature."]}}, "with_frozen_ions": {"method": "r²SCAN+rVV10, on 6×3 k-points with 0.026 eV of Fermi–Dirac smearing. A charged sheet over the film draws in 3×10¹² electrons per cm², and the values come from a straight line through the potential's change in the film. The ions are frozen.", "program": "Our DFT code (PAW, 500 eV)", "known_error": "The permittivity was 5% too high on average, against 36 measured crystals. This inverse capacitance wasn't compared with measurements. A k-mesh twice as fine moved it by up to 0.3 m²/F on ten electrodes. VASP repeated it within 0.5 on five of the six stacks that had a value in both codes.", "errors_from_the_lines_bend_and_any_leak_alone": {"permittivity": 0.04, "inverse_capacitance_m2_per_F": 0.2}, "electronic_permittivity": 5.48, "inverse_interface_capacitance_m2_per_F": 11.0, "added_oxide_thickness_A": 3.8}, "bulk_crystal": {"method": "The dielectric response of the film's bulk crystal in r²SCAN+rVV10, along the film's normal, at 0 K and in a fixed cell", "program": "our DFT code", "known_error": "Against measurements, the electronic value was 5% too high on average (41 crystals). The static one was a median of 5% off (43), but up to 60% too high where a mode is soft, and over three times too high in rutile.", "why_null": "The crystal has an unstable mode at 0 K, and so no static permittivity.", "pressure_at_this_lattice_GPa": -0.8, "static_permittivity": null, "electronic_permittivity": 5.65}, "structure": {"about": "As relaxed above. The first 160 atoms are the film's.", "cell_in_the_plane_A": [[0.0, 5.518], [-15.608, 0.0]], "symbols": "O Sr Ti O O O Sr Ti O O O Sr Ti O O O Sr Ti O O O Sr Ti O O O Sr Ti O O O Sr Ti O O O Sr Ti O O O Sr Ti O O O Sr Ti O O O Sr Ti O O O Sr Ti O O O Sr Ti O O O Sr Ti O O O Sr Ti O O O Sr Ti O O O Sr Ti O O O Sr Ti O O O Sr Ti O O O Sr Ti O O O Sr Ti O O O Sr Ti O O O Sr Ti O O O Sr Ti O O O Sr Ti O O O Sr Ti O O O Sr Ti O O O Sr Ti O O O Sr Ti O O O Sr Ti O O O Sr Ti O O O Sr Ti O O S Mo S S Mo S S Mo S S Mo S S Mo S S Mo S S Mo S S Mo S S Mo S S Mo S", "positions_A": "-9.75 1.68 33.03; -11.70 2.85 32.01; -9.75 0.28 31.98; -11.70 5.39 32.10; -9.75 3.96 30.80; -9.75 1.20 30.43; -11.70 0.08 29.20; -9.75 2.90 29.28; -11.70 2.76 29.26; -9.75 1.50 27.75; -9.75 4.26 27.99; -11.70 2.85 26.50; -9.75 0.13 26.48; -11.70 0.01 26.49; -9.75 4.07 25.20; -9.75 1.31 25.01; -11.70 0.09 23.72; -9.75 2.87 23.74; -11.70 2.77 23.73; -9.75 1.48 22.27; -9.75 4.24 22.44; -11.70 2.85 20.99; -9.75 0.11 20.97; -11.70 0.02 20.97; -9.75 4.06 19.69; -9.75 1.30 19.50; -11.70 0.10 18.20; -9.75 2.89 18.23; -11.70 2.76 18.22; -9.75 1.50 16.71; -9.75 4.26 16.96; -11.70 2.84 15.52; -9.75 0.14 15.43; -11.70 5.52 15.44; -9.74 3.95 14.30; -9.74 1.18 13.89; -11.70 0.09 12.66; -9.75 3.02 12.75; -11.70 2.63 12.64; -9.75 4.41 11.69; -5.85 1.68 33.03; -7.80 2.85 32.01; -5.85 0.28 31.98; -7.80 5.39 32.10; -5.85 3.96 30.80; -5.85 1.20 30.43; -7.80 0.08 29.20; -5.85 2.90 29.28; -7.80 2.76 29.26; -5.85 1.50 27.75; -5.85 4.26 27.99; -7.80 2.85 26.50; -5.85 0.13 26.48; -7.80 0.01 26.49; -5.84 4.07 25.20; -5.85 1.31 25.02; -7.80 0.09 23.72; -5.85 2.87 23.74; -7.80 2.78 23.73; -5.85 1.48 22.27; -5.85 4.24 22.44; -7.80 2.85 20.99; -5.85 0.11 20.97; -7.80 0.02 20.97; -5.85 4.06 19.70; -5.85 1.31 19.51; -7.79 0.10 18.20; -5.85 2.89 18.23; -7.80 2.77 18.22; -5.85 1.50 16.72; -5.85 4.26 16.97; -7.79 2.84 15.52; -5.84 0.14 15.43; -7.80 5.52 15.45; -5.84 3.95 14.30; -5.84 1.20 13.90; -7.80 0.10 12.66; -5.84 3.04 12.74; -7.79 2.64 12.62; -5.85 4.46 11.71; -1.94 1.68 33.03; -3.89 2.85 32.01; -1.94 0.28 31.98; -3.89 5.39 32.10; -1.94 3.96 30.80; -1.94 1.20 30.43; -3.89 0.08 29.20; -1.94 2.90 29.28; -3.89 2.76 29.26; -1.94 1.50 27.75; -1.94 4.26 27.99; -3.89 2.85 26.50; -1.94 0.13 26.48; -3.89 0.01 26.49; -1.94 4.07 25.20; -1.94 1.31 25.02; -3.89 0.09 23.72; -1.94 2.87 23.74; -3.89 2.77 23.73; -1.94 1.48 22.27; -1.94 4.24 22.44; -3.89 2.85 20.99; -1.94 0.11 20.97; -3.89 0.02 20.97; -1.94 4.06 19.70; -1.94 1.31 19.51; -3.89 0.10 18.20; -1.94 2.89 18.23; -3.89 2.76 18.22; -1.94 1.50 16.72; -1.94 4.26 16.97; -3.89 2.84 15.52; -1.95 0.14 15.43; -3.89 5.52 15.45; -1.95 3.95 14.30; -1.95 1.20 13.90; -3.89 0.12 12.66; -1.94 3.04 12.74; -3.89 2.65 12.60; -1.94 4.46 11.71; -13.65 1.68 33.03; -15.60 2.85 32.01; -13.65 0.28 31.98; -15.60 5.39 32.10; -13.65 3.96 30.80; -13.65 1.20 30.43; -15.60 0.08 29.20; -13.65 2.90 29.28; 0.01 2.76 29.26; -13.65 1.50 27.75; -13.65 4.26 27.99; 0.01 2.85 26.50; -13.65 0.13 26.48; 0.01 0.01 26.49; -13.65 4.07 25.20; -13.65 1.31 25.01; 0.01 0.09 23.72; -13.65 2.87 23.74; 0.01 2.78 23.73; -13.65 1.48 22.27; -13.65 4.24 22.44; 0.01 2.85 20.99; -13.65 0.11 20.97; 0.01 0.02 20.97; -13.65 4.06 19.69; -13.65 1.30 19.50; 0.01 0.10 18.20; -13.65 2.89 18.23; 0.01 2.77 18.22; -13.65 1.50 16.71; -13.65 4.26 16.96; 0.00 2.84 15.52; -13.65 0.14 15.43; -15.60 5.52 15.45; -13.65 3.95 14.30; -13.65 1.18 13.89; -15.60 0.10 12.66; -13.65 3.02 12.75; 0.00 2.64 12.62; -13.65 4.41 11.69; -10.14 0.37 6.01; -11.70 4.97 7.57; -10.14 0.40 9.13; -13.26 0.37 6.01; -14.82 4.96 7.58; -13.25 0.40 9.13; -11.70 3.14 6.00; -13.26 2.22 7.56; -11.70 3.14 9.13; -0.78 0.35 6.02; -2.33 4.94 7.60; -0.76 0.37 9.15; -14.83 3.13 6.01; -0.77 2.19 7.57; -14.82 3.12 9.13; -3.89 0.34 6.03; -5.46 4.94 7.60; -3.89 0.35 9.16; -2.34 3.11 6.01; -3.89 2.17 7.57; -2.33 3.09 9.13; -7.01 0.35 6.02; -8.58 4.96 7.58; -7.03 0.37 9.15; -5.45 3.11 6.01; -7.02 2.19 7.57; -5.45 3.09 9.13; -8.57 3.13 6.01; -10.14 2.22 7.56; -8.57 3.12 9.13"}, "notes_on_the_results": {"warnings": ["In the film's middle, bonds have changed by 0.08 Å rms and the spacing by −0.1%. So it is no longer quite the named crystal."]}, "run_times": ["structure search with the learned potential PET-MAD and D3 (220 atoms): 366 s on 16 vCPUs (AMD EPYC).", "r²SCAN+rVV10 relaxation of the stack in our DFT code, with no result: 232 s on 16 vCPUs (AMD EPYC).", "r²SCAN+rVV10 relaxation of the stack in our DFT code (190 atoms): 852 s on 32 vCPUs (AMD EPYC).", "r²SCAN+rVV10 gating of the stack with frozen ions in our DFT code (190 atoms): 947 s on 32 vCPUs (AMD EPYC).", "r²SCAN+rVV10 gating of the stack with relaxed ions in our DFT code (190 atoms): 3,726 s on 60 vCPUs (Intel Xeon).", "r²SCAN+rVV10 dielectric response of the bulk crystal in our DFT code (5 atoms): 20 s on 16 vCPUs (AMD EPYC)."]}